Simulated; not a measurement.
{"formula": "La12ZnSn3", "space_group": "P4/mmm", "property": "electric field gradients and quadrupole couplings", "method": {"name": "r²SCAN", "program": "dft", "known_error": "In our tests on 74 crystals, none a known magnet or with a U, 83 quadrupole couplings lay typically 10% from the measured ones, but small ones can be far off, and in four salts with nearly degenerate d orbitals Fe's Mössbauer splittings were mostly 1.6 to 3 times too large."}, "notes": ["The gradients are for atoms at rest. Vzz is the tensor's principal value of largest size. A coupling is the size of eQVzz/h, for the isotope's tabulated quadrupole moment Q (Stone, IAEA, INDC(NDS)-0833, 2021). A site's number counts its element's sites in the structure's order.", "Spin–orbit coupling is left out, which can move the gradients at and beside Sn. In our tests it moved some heavy elements' by next to nothing, and Bi's in Bi₂Se₃ by over half.", "The gradients are those of the magnetic state, whose order, uneven filling of the orbitals or slight distortion can give a site a gradient or an asymmetry that the structure's symmetry forbids. Where it makes a site's atoms differ, the largest is given. An NQR line leaves out the hyperfine field of that order, which would split it."], "caution": "Some of these results are doubtful; see the notes after them.", "structure": {"cell": {"a": 5.037, "c": 20.036}, "sites": [["La", "1a", 0, 0, 0], ["La", "1b", 0, 0, 0.5], ["La", "2g", 0, 0, 0.2462], ["La", "4i", 0, 0.5, 0.1218], ["La", "4i", 0, 0.5, 0.3739], ["Zn", "1c", 0.5, 0.5, 0], ["Sn", "1d", 0.5, 0.5, 0.5], ["Sn", "2h", 0.5, 0.5, 0.2471]], "relaxed_in": "r²SCAN", "starting_structure": "a calculated one from the Alexandria database"}, "values": {"sites": {"La1": {"Vzz_1e21_V_per_m2": 11.2, "asymmetry": 0.0, "Vzz_axis": "along c", "isotope": "139La", "quadrupole_coupling_size_MHz": 56.0, "highest_NQR_line_MHz": 12.0}, "La2": {"Vzz_1e21_V_per_m2": 14.1, "asymmetry": 0.0, "Vzz_axis": "along c", "isotope": "139La", "quadrupole_coupling_size_MHz": 70.1, "highest_NQR_line_MHz": 15.0}, "La3": {"Vzz_1e21_V_per_m2": 14.0, "asymmetry": 0.0, "Vzz_axis": "along c", "isotope": "139La", "quadrupole_coupling_size_MHz": 69.7, "highest_NQR_line_MHz": 14.9}, "La4": {"Vzz_1e21_V_per_m2": 14.5, "asymmetry": 0.16, "Vzz_axis": "at right angles to c", "isotope": "139La", "quadrupole_coupling_size_MHz": 72.0, "highest_NQR_line_MHz": 15.4}, "La5": {"Vzz_1e21_V_per_m2": 13.4, "asymmetry": 0.08, "Vzz_axis": "at right angles to c", "isotope": "139La", "quadrupole_coupling_size_MHz": 66.7, "highest_NQR_line_MHz": 14.3}, "Zn": {"Vzz_1e21_V_per_m2": -0.03}, "Sn1": {"Vzz_1e21_V_per_m2": 1.12, "asymmetry": 0.0}, "Sn2": {"Vzz_1e21_V_per_m2": 0.96, "asymmetry": 0.0}}}, "ground_state": {"method": "r²SCAN", "program": "dft", "energy_above_hull_meV_per_atom": 29, "magnetic_order": "ferromagnetic", "kind_of_order_is_decided_in_this_method": false}, "notes_on_the_results": {"notes": ["At Zn, Sn1 and Sn2, a coarser mesh of k-points may change the gradient by up to a quarter, or by 0.04 × 10²¹ V/m² where it is small.", "At Zn the asymmetry comes out as 0.00, and 67Zn's coupling and highest NQR line as 0.088 and 0.026 MHz. Only Vzz is given as a value, and it shows only that the gradient is near zero, since in a metal so small a one may be mostly the k-mesh's noise.", "The remaining notes are on the crystal's structure and ground state.", "The magnetic order is undecided, since the lowest states are too close to rank with confidence. DFT often gives a metal weak moments that the real one lacks, so this one's may not be real."]}, "run_times": {"this_property": ["r²SCAN single point with electric field gradients, 2 runs (16 atoms, spin-polarised): 26 s (196 k-points) and 2.1 min (392 k-points) on 16 vCPUs."]}}